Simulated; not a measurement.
{"formula": "C7H12ClNO3S", "space_group": "P-1", "property": "band gap", "method": {"name": "HSE06, without phonons or spin–orbit coupling, but for the values that name the coupling", "program": "dft", "known_error": "In our tests on crystals of molecules or rare-gas atoms, HSE06's gap was 2 to 4.6 eV narrower than our G₀W₀'s and 3.8 narrower than one measured band gap, though 0.3 above one edge of absorption."}, "notes": ["HSE06's band edges were sought on its k-mesh, at points where the ground state's bands lie at or near their edges, and where its own levels pointed to a narrower gap. So a place that symmetry doesn't fix is usually taken from those bands, and is only rough.", "Coordinates of k are in the reciprocal axes of the conventional cell."], "structure": {"cell": {"a": 6.934, "b": 7.362, "c": 10.868, "alpha": 106.81, "beta": 97.16, "gamma": 109.05}, "sites": [["C", "2i", 0.1794, 0.3658, 0.3821], ["C", "2i", 0.1781, 0.4054, 0.1542], ["C", "2i", 0.2184, 0.3907, 0.6215], ["C", "2i", 0.2229, 0.4874, 0.3016], ["C", "2i", 0.2393, 0.4755, 0.5163], ["C", "2i", 0.2763, 0.4635, 0.8515], ["C", "2i", 0.3138, 0.6921, 0.3794], ["H", "2i", 0.0524, 0.0853, 0.4004], ["H", "2i", 0.0114, 0.3128, 0.1096], ["H", "2i", 0.0671, 0.9057, 0.7443], ["H", "2i", 0.1133, 0.3747, 0.8466], ["H", "2i", 0.1682, 0.0787, 0.2716], ["H", "2i", 0.2222, 0.5317, 0.1169], ["H", "2i", 0.2638, 0.3068, 0.1207], ["H", "2i", 0.2556, 0.9857, 0.9496], ["H", "2i", 0.3413, 0.6024, 0.9389], ["H", "2i", 0.3671, 0.3672, 0.8496], ["H", "2i", 0.3607, 0.8187, 0.3434], ["H", "2i", 0.4053, 1.0185, 0.8564], ["O", "2i", 0.1463, 0.206, 0.6009], ["O", "2i", 0.2655, 1.0133, 0.8674], ["O", "2i", 0.2873, 0.5353, 0.7411], ["N", "2i", 0.0786, 0.1459, 0.3271], ["S", "2i", 0.3477, 0.7347, 0.5449], ["Cl", "2i", 0.2758, 0.9222, 0.1322]], "relaxed_in": "r²SCAN+rVV10", "starting_structure": "a measured one from the Crystallography Open Database"}, "values": {"band_gap_eV": 4.21, "gap_type": "indirect", "valence_top_at": "zone-boundary point k = (0, 0.5, −0.5)", "conduction_bottom_at": "near k = (−0.56, 0.36, 0.5)", "least_direct_gap_eV": 4.28, "least_direct_gap_at": "near k = (0.03, 0.44, −0.08)", "band_gap_with_spin_orbit_eV": 4.21}, "ground_state": {"method": "r²SCAN+rVV10", "program": "dft", "energy_above_hull_meV_per_atom": 161, "band_gap_eV": 3.43, "magnetic_order": "none"}, "notes_on_the_results": {"notes": ["Spin–orbit coupling doesn't change the gap in r²SCAN on this structure, and so is taken not to change HSE06's.", "The remaining notes are on the crystal's structure and ground state.", "Its volume ends 7% smaller than in the measured structure from which it began. The calculation leaves out thermal and zero-point expansion."]}, "run_times": {"this_property": ["HSE06 single point with band energies (50 atoms, 18 k-points, bands at 9 k-points): 28 s on 16 vCPUs (AMD EPYC).", "r²SCAN single point, 2 runs (50 atoms): 10 s (24 k-points) and 17 s (90 k-points) on 16 vCPUs.", "r²SCAN single point with band energies, 2 runs (50 atoms, 24 k-points): 15 s (bands at 62 k-points) and 21 s (bands at 91 k-points) on 16 vCPUs (AMD EPYC).", "r²SCAN+SOC single point with band energies (50 atoms, 24 k-points, with a search for the band edges over many further k-points): 64 s on 16 vCPUs (AMD EPYC).", "Together these used 41 vCPU-minutes.", "Of these, the runs added for a study of the band edges with spin–orbit coupling (methods run: r²SCAN, r²SCAN+SOC) used 34 vCPU-minutes.", "A calculation may also rest on runs that weren't added for it."]}}